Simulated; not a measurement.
{"material": "amorphous Ta₅₀Zr₃₀La₂₀ oxide", "family": "optical oxide films and glasses", "design": {"base": "Ta", "second": "Zr", "second_percent": 30, "third": "La", "third_percent": 20, "fourth": null, "fourth_percent": 0}, "nominal_atomic_percent": {"La": 6.35, "O": 68.25, "Ta": 15.87, "Zr": 9.52}, "method": "One cell of this glass, which learned potentials quenched from the melt and DFT then relaxed. One cell's values scatter about the glass's. Springs kept the hot anions from pairing. So fast a quench leaves more disorder than a real glass has, and the composition may really crystallise or unmix. VASP then calculated the cells in r²SCAN+rVV10 at one k-point, without spin. A cell counts as relaxed if no force is over 0.15 eV/Å. A learned potential proposes how the ions follow a strain or a field, and directions in which it slides are pinned. That can leave one cell's modulus a fifth too high. The moduli are Voigt's averages, an upper bound. Neighbours are counted within 1.32 times the cation's usual distance to its three nearest anions, and their means are over the cations. The mean bond length averages each kind of bond's median. The formation energy is from the elements' crystals and molecules, whose runs had their own cutoff and k-meshes, with no correction. The electrons' responses are plain r²SCAN's. The spectrum is of independent electrons on a finer mesh, with the empty bands raised by HSE06's shift. Tauc's line is fitted where α is 30,000 to 200,000 per cm, and no gap is given where it ends well below the cells' lowest transitions. The index is at 633 nm, from ε∞ in a finite field, with that spectrum's dispersion.", "check_against_measurements": {"summary": "Against measurements on dense films and bulk glasses of oxides and oxynitrides, this method's mean error, and its root-mean-square error in a change, were: density 1% low and 5% (45 cases); Young's modulus 18% low and 21% (29 cases); index 1% high and 3% (34 cases); dielectric constant κ 3% low and 37% (76 cases); Tauc gap 13% low and 23% (31 cases, and 1 with no value). Over amorphous materials of all sorts, they were 1% high and 2% for 50 bond lengths, and 1% high and 13% for 53 coordination numbers. No formation energy or thermal conductivity was compared.", "properties": {"density": {"bar": "met", "least_change_taken_as_resolved": "12%"}, "Young's modulus": {"bar": "missed, with an error in a change of 21% (23% among films), against a bar of 11% and 64% for predicting no change", "least_change_taken_as_resolved": "26%"}, "refractive index": {"bar": "missed, with an error in a change of 4.1% among films, against a bar of 3.5% and 19% for predicting no change", "least_change_taken_as_resolved": "7%"}, "dielectric constant κ": {"bar": "missed, with an error in a change of 37% (45% among films), against a bar of 15% and 90% for predicting no change", "least_change_taken_as_resolved": "57%"}, "Tauc gap": {"bar": "missed, with an error in a change of 23%, against a bar of 9% and 39% for predicting no change", "least_change_taken_as_resolved": "26%"}, "mean bond length": {"bar": "missed, with an error in a change of 2.7% among films, against a bar of 2% and 22% for predicting no change", "least_change_taken_as_resolved": "4%"}, "mean coordination number": {"bar": "missed, with an error in a change of 13% (15% among films), against a bar of 10% and 69% for predicting no change", "least_change_taken_as_resolved": "17%"}}}, "known_limit": "In the comparison with measurements, five of nine films with much La or Zr had a calculated κ of 1.6 to 1.8 times the measured one, though two of LaLuO₃ had a third too little. So a rise in κ that comes from adding either may not be real.", "atoms_in_the_cell": {"La": 6, "O": 69, "Ta": 16, "Zr": 10}, "density_g_per_cm3": 7.337, "youngs_modulus_gpa": 118.783, "mean_coordination": 6.562, "mean_bond_length_angstrom": 2.152, "formation_energy_ev_per_atom": -3.389, "static_dielectric_constant": 23.797, "refractive_index": 2.187, "tauc_gap_ev": 4.72, "bulk_modulus_gpa": 95.175, "shear_modulus_gpa": 45.969, "electronic_dielectric_constant": 4.602, "hse06_gap_between_levels_at_gamma_ev": 4.597, "failures": [], "structure_from_the_learned_potential": {"cubic_cell_side_angstrom": 11.005, "positions_angstrom": {"La": [[1.008, 9.384, 4.121], [7.775, 10.511, 5.236], [0.652, 0.196, 7.379], [9.886, 5.164, 10.472], [5.03, 5.766, 7.63], [9.719, 6.921, 7.116]], "O": [[9.541, 4.806, 8.175], [1.081, 8.9, 6.503], [1.641, 9.771, 9.108], [7.426, 6.729, 2.899], [5.535, 10.093, 6.033], [7.618, 3.523, 3.52], [5.441, 3.139, 6.941], [2.275, 7.75, 2.963], [7.909, 6.433, 0.064], [8.067, 3.918, 0.689], [1.055, 4.684, 0.801], [1.325, 9.401, 0.657], [3.334, 9.531, 4.549], [7.14, 0.351, 1.538], [10.838, 2.844, 2.908], [4.779, 7.747, 1.797], [4.421, 0.545, 0.523], [10.051, 10.539, 9.207], [7.153, 6.915, 8.026], [4.306, 5.205, 0.308], [7.956, 1.735, 9.801], [2.975, 3.884, 5.96], [1.319, 5.32, 3.58], [3.8, 9.256, 7.87], [8.946, 5.745, 5.015], [10.051, 5.602, 2.344], [3.09, 6.852, 6.699], [3.651, 1.079, 6.041], [5.658, 6.791, 10.066], [4.196, 1.035, 8.575], [9.442, 1.351, 0.938], [2.155, 1.044, 1.523], [10.029, 2.02, 8.093], [7.972, 2.933, 6.252], [6.41, 5.221, 5.586], [1.689, 2.319, 7.666], [6.508, 4.18, 9.236], [10.607, 2.938, 5.471], [3.638, 4.014, 8.767], [4.856, 3.575, 4.101], [9.558, 9.405, 0.709], [2.736, 3.344, 2.608], [0.235, 5.326, 6.101], [6.16, 1.301, 4.765], [5.679, 2.981, 1.239], [9.165, 8.013, 9.309], [6.36, 9.483, 8.974], [6.773, 0.719, 7.544], [1.142, 4.725, 9.085], [10.715, 7.149, 0.481], [10.715, 7.852, 2.933], [0.8, 0.988, 10.428], [5.56, 7.666, 4.874], [5.362, 9.768, 3.21], [2.78, 2.999, 0.035], [10.808, 10.944, 2.815], [4.063, 9.193, 10.791], [3.188, 6.717, 9.313], [0.611, 7.444, 8.704], [3.91, 6.066, 3.888], [7.033, 8.763, 0.466], [4.166, 1.164, 3.123], [8.392, 9.282, 3.06], [1.254, 0.727, 4.814], [9.936, 0.113, 5.664], [8.167, 8.149, 5.663], [8.691, 1.085, 3.504], [10.554, 3.031, 10.522], [2.31, 6.668, 0.593]], "Ta": [[4.494, 0.17, 4.676], [3.174, 4.402, 4.158], [3.561, 2.595, 7.486], [9.801, 1.33, 9.876], [3.919, 2.154, 1.521], [0.884, 6.552, 2.05], [7.328, 7.901, 9.632], [9.094, 10.695, 1.995], [2.492, 4.849, 10.377], [2.251, 8.058, 7.784], [7.285, 6.745, 4.745], [5.241, 10.53, 7.879], [6.536, 3.256, 5.039], [10.614, 1.39, 4.297], [4.045, 7.322, 0.001], [4.181, 7.997, 3.617]], "Zr": [[7.285, 2.571, 8.078], [0.115, 3.816, 7.433], [2.407, 10.765, 10.869], [0.002, 8.856, 10.149], [10.453, 4.67, 4.235], [0.821, 2.53, 1.058], [6.374, 4.864, 0.025], [7.666, 2.392, 1.842], [5.666, 9.957, 1.222], [8.92, 7.568, 1.78]]}}, "structure_relaxed_by_dft": {"cubic_cell_side_angstrom": 10.914, "positions_angstrom": {"La": [[0.974, 9.289, 4.109], [7.703, 10.503, 5.246], [0.74, 0.21, 7.31], [9.838, 5.161, 10.346], [4.977, 5.748, 7.478], [9.64, 6.947, 7.038]], "O": [[9.403, 4.769, 8.071], [0.983, 8.78, 6.451], [1.703, 9.678, 8.98], [7.321, 6.701, 2.871], [5.565, 9.936, 6.025], [7.476, 3.529, 3.431], [5.378, 3.085, 6.846], [2.253, 7.659, 2.954], [7.838, 6.378, 0.029], [8.062, 3.913, 0.615], [1.012, 4.666, 0.825], [1.462, 9.329, 0.613], [3.274, 9.315, 4.652], [7.146, 0.359, 1.515], [10.646, 2.86, 2.909], [4.736, 7.749, 1.775], [4.434, 0.578, 0.78], [9.998, 10.456, 9.025], [7.119, 6.899, 7.851], [4.291, 5.234, 0.35], [7.884, 1.693, 9.762], [3.064, 3.75, 5.867], [1.291, 5.294, 3.582], [3.82, 9.095, 7.789], [8.778, 5.625, 5.055], [9.924, 5.58, 2.333], [3.014, 6.735, 6.571], [3.721, 0.822, 6.327], [5.613, 6.742, 9.925], [4.071, 1.003, 8.763], [9.475, 1.385, 0.923], [2.143, 1.06, 1.484], [9.797, 2.061, 7.983], [7.854, 2.782, 6.006], [6.208, 5.105, 5.417], [1.7, 2.358, 7.609], [6.532, 4.153, 9.07], [10.548, 2.934, 5.463], [3.665, 3.999, 8.757], [4.684, 3.371, 3.601], [9.552, 9.401, 0.677], [2.416, 3.245, 2.625], [0.238, 5.333, 6.046], [5.984, 1.26, 4.647], [5.669, 2.959, 1.16], [9.114, 7.971, 9.232], [6.342, 9.447, 8.89], [6.662, 0.788, 7.513], [1.166, 4.719, 9.011], [10.624, 7.13, 0.472], [10.595, 7.821, 2.894], [0.82, 0.941, 10.294], [5.458, 7.538, 4.95], [5.296, 9.681, 3.276], [2.835, 3.013, 0.139], [10.775, 10.904, 2.805], [4.174, 9.194, 10.659], [3.163, 6.706, 9.207], [0.611, 7.359, 8.666], [3.917, 5.937, 3.769], [7.057, 8.686, 0.467], [3.787, 1.024, 3.288], [8.291, 9.226, 3.008], [1.313, 0.746, 4.84], [9.904, 0.09, 5.64], [8.132, 8.126, 5.53], [8.643, 1.099, 3.501], [10.55, 3.013, 10.327], [2.291, 6.626, 0.575]], "Ta": [[4.393, 0.045, 4.721], [3.063, 4.332, 4.092], [3.598, 2.532, 7.548], [9.745, 1.311, 9.777], [3.9, 2.219, 1.773], [0.857, 6.513, 2.021], [7.268, 7.855, 9.499], [9.042, 10.633, 1.997], [2.493, 4.798, 10.348], [2.226, 7.954, 7.707], [7.199, 6.691, 4.705], [5.147, 10.488, 7.828], [6.374, 3.188, 4.924], [10.557, 1.389, 4.3], [4.02, 7.309, 10.881], [4.136, 7.873, 3.62]], "Zr": [[7.411, 2.586, 7.99], [0.124, 3.832, 7.38], [2.524, 10.757, 10.752], [0.068, 8.842, 10.065], [10.305, 4.635, 4.193], [0.771, 2.491, 1.084], [6.329, 4.798, 10.887], [7.636, 2.411, 1.769], [5.658, 9.871, 1.269], [8.789, 7.543, 1.696]]}}, "run_times": ["melt and quench on the learned potential PET-MAD-S 1.6 (with VASP's single points, to correct its pressure), 6 runs (97 to 101 atoms): 4,905 to 8,848 s each on 4 vCPUs (Intel Xeon).", "r²SCAN+rVV10 relaxation in VASP, 6 runs (97 to 101 atoms): 919 to 4,684 s each on 16 vCPUs (AMD EPYC, Intel Xeon).", "r²SCAN response to a field in VASP, 4 runs (97 to 101 atoms): 2,140 to 3,490 s each on 16 vCPUs (AMD EPYC, Intel Xeon).", "r²SCAN+rVV10 force constants in VASP, 4 runs (97 to 101 atoms): 705 to 1,678 s each on 16 vCPUs (AMD EPYC, Intel Xeon).", "r²SCAN+rVV10 elastic constants in VASP, 6 runs (97 to 101 atoms): 1,112 to 2,166 s each on 16 vCPUs (AMD EPYC, Intel Xeon).", "HSE06 levels in VASP, 4 runs (97 to 101 atoms): 347 to 577 s each on 16 vCPUs (AMD EPYC, Intel Xeon).", "r²SCAN optical spectrum in VASP, 4 runs (97 to 101 atoms): 668 to 1,876 s each on 16 vCPUs (AMD EPYC, Intel Xeon)."]}